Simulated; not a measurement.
{"formula": "Cd3(BO3)2", "space_group": "Pnnm", "property": "band gap", "method": {"name": "HSE06, without phonons or spin–orbit coupling, but for the values that name the coupling", "program": "dft", "known_error": "In our tests on 31 oxides and halides of Zn, Cd, Ga, In, Ge, Sn or Sb, HSE06's gap was nearly always narrower than the measured one, by 0.55 eV on average."}, "structure": {"cell": {"a": 4.789, "b": 5.994, "c": 9.033}, "sites": [["Cd", "2a", 0, 0, 0], ["Cd", "4f", 0, 0.5, 0.1886], ["B", "4g", 0.4655, 0.2594, 0], ["O", "4g", 0.2576, 0.6803, 0], ["O", "8h", 0.1793, 0.7179, 0.3692]], "relaxed_in": "r²SCAN", "starting_structure": "a measured one from the Crystallography Open Database"}, "values": {"band_gap_eV": 3.23, "gap_type": "direct", "valence_top_at": "Γ", "conduction_bottom_at": "Γ", "least_direct_gap_eV": 3.23, "band_gap_with_spin_orbit_eV": 3.23}, "ground_state": {"method": "r²SCAN", "program": "dft", "energy_above_hull_meV_per_atom": 0, "band_gap_eV": 2.11, "magnetic_order": "none"}, "notes_on_the_results": {"notes": ["Spin–orbit coupling doesn't change the gap in r²SCAN on this structure, and so is taken not to change HSE06's."]}, "run_times": {"this_property": ["HSE06 single point with band energies (22 atoms, 54 k-points, bands at 4 k-points): 28 s on 16 vCPUs (AMD EPYC).", "r²SCAN+SOC single point with band energies (22 atoms, 36 k-points, with a search for the band edges over many further k-points): 13 s on 16 vCPUs (AMD EPYC).", "Together these used 11 vCPU-minutes.", "Of these, the runs added for a study of the band edges with spin–orbit coupling (methods run: r²SCAN+SOC) used 3.5 vCPU-minutes.", "A calculation may also rest on runs that weren't added for it."]}}